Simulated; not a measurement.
{"formula": "LaPO4", "space_group": "P2_1/c", "property": "relaxed structure and ground state", "method": {"name": "r²SCAN+rVV10", "program": "dft", "in_general": "The crystal is relaxed with density functional theory in a plane-wave PAW code, using r²SCAN+rVV10, with spin. That is r²SCAN, a meta-GGA functional, with the nonlocal rVV10 term for dispersion forces. DFT starts from a learned potential's guess (PET-MAD or PET-OMat) where that lies near the starting structure, and from the starting structure too where the guess goes far. A few collinear magnetic orders are tried wherever a moment survives, and the relaxation keeps the starting symmetry unless such an order lowers it. All this is at 0 K, for perfectly ordered crystals, without zero-point energy, spin–orbit coupling or a Hubbard U."}, "values": {"volume_Å3_per_atom": 12.7, "density_g_per_cm3": 5.1, "formation_energy_eV_per_atom": -3.352, "cohesive_energy_eV_per_atom": 6.55, "band_gap_eV": 5.46, "least_direct_gap_eV": 5.49, "magnetic_order": "none"}, "structure": {"cell": {"a": 6.494, "b": 7.066, "c": 8.281, "beta": 126.68}, "sites": [["La", "4e", 0.1787, 0.1605, 0.281], ["P", "4e", 0.3093, 0.6647, 0.1955], ["O", "4e", 0.1178, 0.6678, 0.6197], ["O", "4e", 0.1982, 0.5079, 0.2515], ["O", "4e", 0.3281, 0.6093, 0.0247], ["O", "4e", 0.4152, 0.2158, 0.1281]], "relaxed_in": "r²SCAN+rVV10", "starting_structure": "a measured one from the Crystallography Open Database", "before_relaxation": {"space_group": "P2_1/c", "cell": {"a": 6.503, "b": 7.071, "c": 8.28, "beta": 126.59}, "sites": [["La", "4e", 0.1809, 0.1603, 0.2815], ["P", "4e", 0.3074, 0.6639, 0.1953], ["O", "4e", 0.1165, 0.6685, 0.6201], ["O", "4e", 0.1974, 0.5077, 0.2497], ["O", "4e", 0.327, 0.6071, 0.0252], ["O", "4e", 0.4176, 0.2168, 0.1277]]}}, "measured": ["Measured at an unlisted temperature: a = 6.503 Å, b = 7.071 Å, c = 8.280 Å and β = 126.59° (Ni et al., American Mineralogist 80, 21, 1995; COD 9001647). The relaxed volume is 0.3% smaller. In the measured cell, the relaxed fractional coordinates put every atom within 0.02 Å of its measured place."], "notes_on_the_results": {"notes": ["Relaxed LaPO₄: space group P2_1/c, 24 atoms in the primitive cell, 12.70 Å³ per atom, 5.10 g/cm³", "Neighbours: La has 9 O at 2.47 to 2.78 Å [1 more O at 3.15 Å]. P has 4 O (1 at 1.53, 2 at 1.54 and 1 at 1.55 Å). O1 has 1 P at 1.55 Å and 3 La (1 at 2.59, 1 at 2.66 and 1 at 2.78 Å). O2 has 1 P at 1.54 Å and 2 La at 2.48 and 2.54 Å. O3 has 1 P at 1.54 Å and 2 La at 2.51 and 2.61 Å. O4 has 1 P at 1.53 Å and 2 La at 2.47 and 2.54 Å.", "Formation energy: −3.352 eV per atom, from double hcp La (space group P6_3/mmc), black P (space group Cmce; measured enthalpies start from red P or else from white P, which lies higher) and O₂ molecules.", "Cohesive energy: 6.55 eV per atom, from free atoms. The elements' own are La 4.23, P 3.55, O 2.85. The calculated values leave out spin–orbit coupling.", "Magnetism: no moments survive from a start with parallel spins.", "Band gap (r²SCAN+rVV10): 5.46 eV, indirect, from the zone-boundary point k = (0.5, 0, 0) to a point near k = (0.32, 0, −0.38). The least direct gap is 5.49 eV, at the zone-boundary point k = (0.5, 0, 0). Here k is in the reciprocal axes of the conventional cell."]}, "run_times": {"this_calculation": ["r²SCAN+rVV10 single point, 2 runs (24 atoms): 12 s (126 k-points) and 15 s (36 k-points, spin-polarised) on 16 vCPUs (Intel Xeon).", "r²SCAN+rVV10 relaxation (24 atoms, 36 k-points, 7 steps): 33 s on 16 vCPUs (Intel Xeon).", "r²SCAN+rVV10 single point with band energies, 2 runs (24 atoms, 36 k-points): 16 s (bands at 100 k-points) and 25 s (bands at 28 k-points) on 16 vCPUs (Intel Xeon).", "Together these used 27 vCPU-minutes."]}}